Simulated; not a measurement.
{"formula": "Cu2HgSnTe4", "space_group": "I-42m", "property": "dilute substitutional solute", "of": {"solute": "Mn"}, "method": {"name": "r²SCAN+rVV10 supercell, relaxed in a fixed cell and corrected for its strain", "program": "dft", "known_error": "In pure non-magnetic metals, plain r²SCAN missed 22 measured heats of solution by 0.13 eV on average and up to 0.5, 32 changes of volume by 0.6 Å³ and up to 3.8, with transition metals' the worst, and 18 bindings with a vacancy by 0.07 eV and up to 0.2, and all three heats at saturation were 0.3 to 0.7 eV too high; no compound was checked."}, "notes": ["One atom of Mn took the place of one of Hg or Sn or Cu or Te in a supercell of 48 atoms that repeats every 11.6 Å, and the atoms were relaxed in the fixed cell. Each of four unlike sites was calculated.", "The values leave out spin–orbit coupling.", "The remaining notes are on the crystal's structure and ground state.", "r²SCAN+rVV10 puts Cu's and Ag's filled d levels too high, so such a compound's gap is typically 0.6 to 1.1 eV too narrow, and can close."], "caution": "Some of these results are doubtful; see the notes after them.", "values": {"replaces": "Hg", "heat_of_solution_from_its_element_eV": -0.88, "chemical_potential_of_the_replaced_atom_for_that_heat_from_its_element_eV": -0.25, "heat_of_solution_at_saturation_eV": 0.19, "change_of_volume_Å3_per_solute_atom": -6.9, "solute_moment_μB": 4.3}, "structure": {"cell": {"a": 6.22, "c": 12.295}, "sites": [["Cu", "4d", 0, 0.5, 0.25], ["Hg", "2a", 0, 0, 0], ["Sn", "2b", 0, 0, 0.5], ["Te", "8i", 0.2476, 0.2476, 0.3574]], "relaxed_in": "r²SCAN+rVV10", "starting_structure": "a calculated one from the Materials Project"}, "ground_state": {"method": "r²SCAN+rVV10", "program": "dft", "energy_above_hull_meV_per_atom": 2, "magnetic_order": "none"}, "notes_on_the_results": {"notes": ["Its heat of solution on Hg is −0.88 eV, counted from antiferromagnetic δ-Mn (space group Im-3m, lower in r²SCAN+rVV10 than its usual form), so dissolving it gives off heat. That is for the growth of the host that favours the solute most, with a chemical potential, counted from the element at 0 K, of −0.25 eV for Hg, in equilibrium with solid HgTe from the Materials Project, solid SnTe from the Materials Project and solid Sn₄Te₅ (structure by analogy). The heat would be −0.67 eV on Sn, −0.34 eV on Cu and 1.69 eV on Te, in the growth that favours each. So those differences needn't be site preferences. The Mn prefers the site of Hg to that of Sn by 0.21 eV where the host is grown poorest in Hg or Sn or Cu or Te. At saturation the heat on Hg is 0.19 eV, with chemical potentials, counted from the elements at 0 K, of −0.91 eV for Mn and −0.10 eV for Hg, in equilibrium with solid HgTe from the Materials Project and solid MnTe from our own calculations. That heat depends on how stable solid MnTe really is, for which only a predicted structure was used. The higher the heat at saturation, the less dissolves.", "With the Mn on Hg, relaxing moves the nearest atoms: 4 Te by 0.10 Å inwards. The Mn stays on the site, and as nearest neighbours has 4 Te at 2.73 Å. By the cell's stress and the host's bulk modulus, each atom of Mn would shrink the crystal by 6.9 Å³, or 23% of a mean atom's volume. The Mn has a moment of 4.34 μB. A real solute's may fluctuate or be screened, which this calculation can't show, and its size and heat depend on it. The cell has a net moment of 4.96 μB, along the solute's.", "On Sn the Mn would change the volume by −13.6 Å³, has a moment of 4.21 μB, and has 4 Te at 2.69 Å. On Cu it would change the volume by +18.2 Å³, has a moment of 4.27 μB, and has 4 Te at 2.70 Å. On Te it would change the volume by −16.4 Å³, ends 1.16 Å off the site, has a moment of 4.31 μB, and has 2 Cu at 2.61 Å, 1 Hg at 2.73 Å, 1 Sn at 2.92 Å and 2 Te at 2.96 to 3.11 Å.", "No site between the atoms was calculated. Each cell was relaxed again after the Mn had been pushed 0.3 Å off its place, so that no symmetry could hold it. That gained no more than 0.02 eV. A lower form may still have been missed. Zero-point motion and the entropy of vibrations are left out.", "Only the neutral solute was calculated. The host's bands only touch or overlap slightly, so the real crystal may have a gap, and a charged solute may then cost less."]}, "run_times": {"this_property": ["Choice of a supercell: 3 s on 16 vCPUs (Intel Xeon).", "r²SCAN+rVV10 single point (8 atoms, 720 k-points): 59 s on 16 vCPUs (AMD EPYC).", "r²SCAN+rVV10 single point, 10 runs: from 47 s (8 atoms, 720 k-points) to 11 min (48 atoms, 120 k-points, spin-polarised) on 16 vCPUs (AMD EPYC), summing to 49 min.", "r²SCAN+rVV10 relaxation in a fixed cell, 16 runs (48 atoms, 12 k-points): from 60 s (5 steps) to 4.6 min (18 steps) on 16 vCPUs (AMD EPYC), summing to 37 min.", "Together these used 23 vCPU-hours.", "Its runs, timed or not, include those on the perfect crystal, but not any shared ones behind its elements' energies and its competing phases."]}}